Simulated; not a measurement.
{"formula": "FeRh6Pd", "space_group": "P4/mmm", "property": "electric field gradients and quadrupole couplings", "method": {"name": "r²SCAN", "program": "our DFT code", "known_error": "In our tests on 74 crystals, none a known magnet or with a U, 83 quadrupole couplings lay typically 10% from the measured ones, but small ones can be far off, and in four salts with nearly degenerate d orbitals Fe's Mössbauer splittings were mostly 1.6 to 3 times too large."}, "notes": ["The gradients are for atoms at rest. Vzz is the tensor's principal value of largest size. A coupling is the size of eQVzz/h, for the isotope's tabulated quadrupole moment Q (Stone, IAEA, INDC(NDS)-0833, 2021). A site's number counts its element's sites in the structure's order.", "The gradient at Pd is what is left of large parts that cancel. In our repeats of gradients over 0.3 × 10²¹ V/m² that passed our other checks, our DFT code's and VASP's sizes differed by over a quarter at 3 of 36 sites of Pd and 12 of 55 of Pt.", "The gradients are those of the magnetic state, whose order, uneven filling of the orbitals or slight distortion can give a site a gradient or an asymmetry that the structure's symmetry forbids. Where it makes a site's atoms differ, the largest is given. An NQR line leaves out the hyperfine field of that order, which would split it.", "The remaining notes are on the crystal's structure and ground state.", "r²SCAN puts the magnetic metals Cr, Fe and Co too low in energy beside many of their compounds, so one that has been made can seem unstable, most of all where that element is among its competing phases.", "r²SCAN can give a metal moments that are too large, or that the real one lacks, and can choose the wrong order."], "caution": "Some of these results are doubtful; see the notes after them.", "values": {"sites": {"Fe": {"Vzz_1e21_V_per_m2": -1.04, "asymmetry": 0.0}, "Rh1": {"Vzz_1e21_V_per_m2": -0.04, "asymmetry": 0.0}, "Rh2": {"Vzz_1e21_V_per_m2": 0.63, "asymmetry": 0.0}, "Rh3": {"Vzz_1e21_V_per_m2": 1.26, "asymmetry": 0.04}, "Pd": {"Vzz_1e21_V_per_m2": -1.7, "asymmetry": 0.0, "Vzz_axis": "along c", "isotope": "105Pd", "quadrupole_coupling_size_MHz": 27.1, "highest_NQR_line_MHz": 8.13}}}, "structure": {"cell": {"a": 3.8, "c": 7.622}, "sites": [["Fe", "1a", 0, 0, 0], ["Rh", "1c", 0.5, 0.5, 0], ["Rh", "1d", 0.5, 0.5, 0.5], ["Rh", "4i", 0, 0.5, 0.2435], ["Pd", "1b", 0, 0, 0.5]], "relaxed_in": "r²SCAN", "starting_structure": "a calculated one from the Alexandria database"}, "ground_state": {"method": "r²SCAN", "program": "our DFT code", "energy_above_hull_meV_per_atom": 63, "magnetic_order": "antiferromagnetic"}, "notes_on_the_results": {"notes": ["By Löwdin's projections, Pd's d orbitals hold 9.18 electrons, and dxy + dx²−y² − (dxz + dyz)/2 − dz² is −0.04, with z along the axis of Vzz. These counts move charge from anions to cations, so they compare only between sites with like neighbours, and to about 0.03 electron. A positive imbalance makes Vzz more positive, but uneven p orbitals, which aren't counted, often outweigh it.", "At Fe, Rh1, Rh2 and Rh3, a coarser mesh of k-points may change the gradient by up to a quarter, or by 0.04 × 10²¹ V/m² where it is small."]}, "run_times": {"this_property": ["Our DFT code, r²SCAN single point with electric field gradients, 2 runs (16 atoms, spin-polarised): 40 s (392 k-points) and 51 s (864 k-points) on 16 vCPUs (AMD EPYC).", "Our DFT code, r²SCAN single point (16 atoms, 392 k-points, spin-polarised): 41 s on 16 vCPUs (AMD EPYC).", "Together these used 35 vCPU-minutes."]}}